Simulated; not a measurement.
{"material": "amorphous Ge₅₀Si₁₁Sb₉S₃₀", "nominal_atomic_percent": {"Ge": 50.0, "S": 30.0, "Sb": 9.0, "Si": 11.0}, "how_its_cells_were_made": "A learned potential (a NEP) cooled 6 melts of about 100 atoms (starting temperature 1200 K) at 0.7 K/ps, under 0.3 GPa, and another, PET-MAD, annealed them. VASP, in r²SCAN+rVV10 without spin, then relaxed each glass's atoms and volume at 0 K. The melts were cooled under a load, which was chosen to bring six trial glasses near their measured densities. So fast a quench leaves more disorder than a real glass has, and the composition may really crystallise or unmix.", "cell": "Number 5 of 6. One cell's values scatter about the glass's.", "atoms_in_the_cell": {"Ge": 49, "S": 30, "Sb": 8, "Si": 11}, "structure": {"method": "A learned potential's quench, last relaxed in r²SCAN+rVV10 by our DFT code.", "cubic_cell_side_angstrom": 13.328, "positions_angstrom": {"Ge": [[7.21, 6.51, 11.82], [0.78, 10.43, 0.24], [4.81, 1.41, 12.15], [2.87, 1.92, 2.19], [2.31, 5.61, 6.33], [3.43, 4.86, 13.01], [12.23, 1.64, 1.7], [0.5, 11.74, 9.95], [7.71, 12.32, 7.59], [0.85, 3.11, 1.46], [12.49, 9.78, 5.32], [2.91, 2.72, 4.43], [4.75, 1.4, 7.8], [6.05, 13.12, 9.18], [2.17, 6.28, 9.81], [11.56, 8.35, 3.21], [3.41, 12.76, 11.81], [6.73, 8.26, 6.93], [10.01, 4.97, 1.44], [3.03, 9.88, 3.84], [6.66, 3.2, 1.85], [12.99, 4.76, 11.86], [1.72, 2.3, 9.67], [5.19, 8.91, 4.92], [2.26, 12.22, 4.56], [4.53, 2.92, 0.75], [0.45, 4.05, 6.85], [1.26, 1.83, 6.02], [2.3, 5.08, 3.96], [11.1, 0.31, 7.42], [4.78, 5.15, 6.42], [8.84, 0.94, 6.7], [1.97, 6.74, 0.59], [11.76, 5.8, 3.13], [2.37, 12.91, 2.1], [11.5, 11.93, 9.16], [11.29, 1.97, 4.0], [2.11, 11.62, 7.98], [4.03, 11.83, 0.67], [0.48, 4.4, 9.35], [6.58, 12.05, 1.2], [2.22, 8.78, 9.36], [2.36, 0.75, 7.88], [5.38, 6.47, 4.42], [6.65, 2.17, 4.09], [12.58, 0.48, 5.45], [11.83, 4.21, 5.14], [4.97, 2.81, 5.78], [0.24, 12.93, 0.81]], "S": [[6.42, 10.11, 3.24], [4.09, 5.77, 2.73], [9.7, 9.28, 11.99], [8.22, 2.46, 8.34], [8.75, 8.98, 6.04], [1.6, 3.42, 12.62], [7.24, 11.68, 12.06], [10.05, 12.79, 10.68], [5.64, 0.15, 3.42], [10.72, 9.92, 8.58], [7.55, 4.13, 11.79], [8.9, 12.32, 4.25], [12.43, 8.78, 0.96], [3.61, 8.73, 7.35], [1.18, 8.57, 4.61], [10.26, 11.71, 0.72], [0.89, 6.78, 11.81], [13.16, 11.87, 4.25], [7.58, 6.0, 4.01], [0.28, 8.42, 7.95], [11.68, 2.24, 8.52], [7.16, 9.31, 8.94], [6.66, 6.81, 0.73], [9.89, 4.56, 6.27], [10.15, 5.22, 9.54], [9.48, 8.6, 2.24], [10.19, 6.08, 12.77], [10.67, 2.65, 11.84], [5.95, 11.7, 6.26], [0.22, 9.98, 11.37]], "Sb": [[8.3, 1.24, 1.29], [7.26, 0.84, 11.38], [3.42, 9.19, 1.19], [6.68, 5.84, 8.03], [0.96, 0.44, 11.58], [4.19, 11.26, 9.76], [4.28, 2.91, 10.01], [4.67, 5.66, 10.61]], "Si": [[10.01, 3.57, 8.16], [1.83, 7.88, 6.63], [8.91, 1.21, 4.21], [7.64, 5.37, 1.96], [10.43, 9.57, 0.65], [10.35, 2.65, 0.64], [9.38, 11.38, 12.12], [0.63, 5.38, 2.22], [6.8, 11.9, 4.34], [8.75, 10.17, 7.81], [9.6, 4.46, 11.47]]}}, "density": {"method": "The volume that VASP's r²SCAN+rVV10 gave after the learned potential's quench.", "known_error": "It was about 4% under the measured density in 32 chalcogenide glasses and films.", "g_per_cm3": 4.07}, "thermal_conductivity": {"method": "Calculated by the harmonic theory of Allen and Feldman, in r²SCAN+rVV10 without spin, by our plane-wave PAW DFT code. That relaxed the cell's atoms again at its volume, to 0.003 eV/Å, and found its force constants by perturbation theory, at 300 eV and Γ. They were interpolated to 4×4×4 wavevectors. The long-ranged forces of the Born charges are left out in this cell, and the levels there are smeared by 0.05 eV. A mode's diffusivity sums its couplings to the others by the heat flux, and we gave that sum's delta function a Gaussian's standard deviation of 0.62 meV, which is four spacings of the lower half of the modes. The modes have Bose–Einstein statistics, and the structure is frozen at every temperature. Anharmonicity, the long free paths of sound waves, any electrons' heat and a film's interfaces are left out.", "known_error": "It usually reads low, and it failed its check on changes. For about 35 chalcogenide glasses and films at room temperature, it gave a median of about 0.75 of the measured value, and 0.6 to 1.15 for eight in ten. Most bulk selenides read about 0.7, as did Ge₂Sb₂Te₅, the best-measured film, while one laboratory's films and two Te-rich glasses mostly read high. It followed the changes among bulk Ge–Ga–Se glasses, but among like tellurides it did worse than assuming none. Other temperatures are unchecked, and many such glasses soften or crystallise below 600 K.", "at_300_k_w_per_m_k": 0.246, "along_x_y_and_z_at_300_k_w_per_m_k": [0.234, 0.231, 0.274], "by_temperature_w_per_m_k": {"100 K": 0.206, "150 K": 0.228, "200 K": 0.238, "250 K": 0.243, "300 K": 0.246, "400 K": 0.249, "500 K": 0.251, "600 K": 0.252}, "notes_on_the_results": {"cautions": ["Its response to a field was very uneven, or off by over 10% by the program's estimate, so it was run again without the field."]}}, "run_times": ["r²SCAN+rVV10 relaxation, perturbation theory with a field and Allen–Feldman sums in our DFT code (98 atoms): 651 s on 16 vCPUs (AMD EPYC).", "r²SCAN+rVV10 relaxation, perturbation theory and Allen–Feldman sums in our DFT code (98 atoms): 462 s on 16 vCPUs (AMD EPYC)."]}